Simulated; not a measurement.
{"property": "core-level binding energies and their shifts (XPS)", "surface": "Si(100)-(2×1), with one H on each dimer atom", "species": "SOCl2 (thionyl chloride), after a reaction on the surface. It is split into ClOS (bonded to the surface's Si) and Cl (bonded to the surface's Si). Within the adsorbate 1 S–Cl bond opened. Within the slab 1 Si–Si bond opened.", "structure_from": "r²SCAN+rVV10 in our DFT code relaxed it, after a search with a learned potential. That search was for the whole adsorbate and met this product on the way, so other products may lie lower, and the barrier to it wasn't calculated. In that functional it lies at -1.83 eV from the clean slab and the free adsorbate.", "series": ["Core levels of the products of the adsorption of chlorinating gases on Si(100)-(2×1), with one H on each dimer atom, changing the gas", "Core levels of the products of the adsorption of compounds of S on Si(100)-(2×1), with one H on each dimer atom, changing the ligands", "Core levels of the products of the adsorption of SOCl2 on the metals, nitrides and oxides that meet in selective deposition, changing the surface", "Core levels of the products of the adsorption of SOCl2 on Si(100), changing how the surface is ended"], "slab": "The slab was cut from the bulk crystal, with 7 atomic layers and an H-capped back. The lowest 2 layers and their H are held. Here its cell has 56 Si, 24 H, S, O and 2 Cl in all, on 1.18 nm², which makes 0.85 of the added species per nm². This is the flat monohydride, whereas a wafer that was last cleaned in HF is rougher and richer in H.", "definition": "A binding energy is the energy that takes one electron out of that atom's core shell, with the other electrons relaxed and the nuclei held, as in the main line of an X-ray photoelectron spectrum (XPS). It counts from the clean face's vacuum level, with the substrate's own lines held where they are on the clean face, as spectra are aligned in practice. A measured spectrum counts from the sample's Fermi level, and so lies several eV lower, so it's the distances between the lines here, the substrate's included, that compare with one. A shift is this line less the other, so that a positive one is a higher binding energy. Its initial-state part is the change in the depth of the shell's Kohn–Sham level without a hole, and its final-state part is the rest, which is negative where the hole is better screened. Satellites, multiplets and vibrations are left out.", "method": "Plane-wave PAW DFT in VASP 6.6.1, in r²SCAN, HSE06 and PBEsol, all on that one structure, with a cutoff of 450 eV, real-space projectors, Gaussian smearing of 0.05 eV, a shifted 2×2 mesh, and the Coulomb kernel cut off across the vacuum. The PAW files are Si_GW, H, S_GW, O and Cl_GW. Each energy is the difference of two self-consistent total energies, with and without the hole (ΔSCF). The hole is spherical and has no spin, and the rest of the core is frozen. The runs have no spin. The electron leaves the slab. Our own classical correction turns the thin slab, with a hole in every cell, into a thick solid with one hole. It treats the hole as a charge in a layered dielectric (after Komsa and Pasquarello, Phys. Rev. Lett. 110, 095505, 2013), whose permittivity is the slab's own answer to a field in r²SCAN. With a hole the bands' fillings are held, with few or no empty bands, so VASP's warnings of too few bands and of their order are expected. The energy is minimised until a step gains under 3 meV, or for at most 16 steps (twice, if those still gain over 30), in PBEsol from the ground state's orbitals, and then in each other functional from the last one's. That aims at the state which grows out of the ground state, though where the hole pulls an empty level down, electrons can drift into it. HSE06 took one point of that mesh, plus r²SCAN's change from there to the whole mesh. Charges are Bader's, from critic2, and count the hole's own. They're only a rough guide to a shift, since a hole makes its atom's basin swell, and the border between two atoms of one element moves easily. So a species' gain of Bader electrons overstates what the hole draws from the slab, most of all where its atom is bonded to the surface. A bond here is a distance within about 0.4 Å of the sum of two covalent radii.", "scale": "The calculation gives only differences, so each functional is made to match one measured line of each element, which no shift depends on: Cl 2p3/2 at 207.39 eV in HCl gas (as given by Beach, 1985); O 1s at 539.9 eV in H2O gas (as given by Ozaki et al., 2016); S 2p3/2 at 170.2 eV in H2S gas (as given by Jolly, 1980); Si 2p3/2 at 107.1 eV in SiH4 gas (our estimate from the 107.3 eV that Ozaki et al., 2016 give for Si 2p, which we take for the doublet's centre).", "known_errors": "Our lab check was on bare and ended faces of Si, Ge, diamond and SiC, small organic molecules on Si and Ge, and bare III–V faces. r²SCAN missed 31 measured shifts between two lines of one element in one sample by 0.12 eV on average, or 25% of their mean size (HSE06 by 0.12 eV and PBEsol by 0.14 eV), and by 0.6 at most, and had the right sign in 24 of the 25 of 0.2 eV or more. It missed 6 distances between lines of unlike elements by 0.17 eV on average, or 0.06% (HSE06 by 0.16 eV and PBEsol by 0.24 eV), and by 0.3 at most. In a change of those from one species or surface to another it missed by 0.23 eV, or 25% of the changes' mean size. That met our own marks. It had no case like this one, with such a species on this sort of substrate, so these values' errors may be larger. On the molecules by which we chose the PAW files, r²SCAN's shifts differed on average from those of all-electron PySCF, whose whole core relaxes, by 0.09 eV for Cl (3%; 7 molecules; 0.03 eV in the final-state part alone), 0.03 eV for O (2%; 8 molecules; 0.05 eV in the final-state part alone), 0.29 eV for S (6%; 6 molecules; 0.05 eV in the final-state part alone) and 0.18 eV for Si (7%; 6 molecules; 0.11 eV in the final-state part alone). In tests on a few insulators and semiconductors, a line moved by 0.03 eV on average and 0.16 at most with the holes twice as far apart, at the same coverage (21 holes, in PBEsol); by 0.03 eV on average and 0.10 at most with a thicker slab (9 holes, in PBEsol); by 0.01 eV on average and 0.08 at most with a finer k-mesh (15 holes, in PBEsol); by 0.03 eV on average and 0.13 at most with a cutoff of 600 eV and exact projectors (9 holes, in r²SCAN). No shift of a surface species from a free molecule was checked against measurements, and such a one also has the error of the face's vacuum level. The lines are for this coverage, and include the field of the species in the other cells. In three PBEsol tests outside metals, a quarter of the coverage moved a line by 0.14 to 0.37 eV, or 14 to 27% of the species' change to the vacuum level. A line also depends on its structure: bonds 0.02 Å shorter moved one molecule's Hf 4f by 0.22 eV.", "substrate": {"about": "Its own lines are of a hole on one atom near the clean slab's middle, which is only 4 Å under its outermost atoms, moved by their initial-state shifts to the mean of that element's atoms there.", "binding_energy_eV": {"Si 2p3/2": {"r²SCAN": 103.85, "HSE06": 103.91, "PBEsol": 103.99}}, "standard_deviation_of_those_atoms'_levels_in_r²SCAN_eV": {"Si": 0.17}, "electronic_permittivity_in_the_slab's_middle_in_r²SCAN": 11.3, "change_of_the_vacuum_level_from_the_clean_face's_in_r²SCAN_eV": 0.38}, "lines": [{"line": "Cl 2p3/2", "atom": "Cl1", "which_is": "Cl, bonded to Si of the surface", "atoms_like_it_with_itself": 1, "bond_lengths_ang": {"surface Si": [2.08]}, "height_over_the_clean_face's_outermost_heavy_atom_ang": 2.0, "binding_energy_eV": {"r²SCAN": 203.99, "HSE06": 203.95, "PBEsol": 203.95}, "shifts": [{"from": "free SOCl2's Cl bonded to S", "eV": {"r²SCAN": -2.44, "HSE06": -2.5, "PBEsol": -2.47}, "initial-state_part_in_r²SCAN_eV": -0.88, "final-state_part_in_r²SCAN_eV": -1.56}], "in_r²SCAN": {"bader_charge_without_and_with_the_hole_e": [-0.75, -0.02], "species'_gain_of_bader_electrons_with_the_hole": 0.24, "correction_for_the_hole's_images_already_included_eV": 2.66}}, {"line": "O 1s", "atom": "O2", "which_is": "O in ClOS, bonded to S, and to Si of the surface", "atoms_like_it_with_itself": 1, "bond_lengths_ang": {"S": [1.63], "surface Si": [1.69]}, "height_over_the_clean_face's_outermost_heavy_atom_ang": 1.5, "binding_energy_eV": {"r²SCAN": 537.0, "HSE06": 536.93, "PBEsol": 536.99}, "shifts": [{"from": "free SOCl2's O bonded to S", "eV": {"r²SCAN": -2.14, "HSE06": -2.13, "PBEsol": -2.21}, "initial-state_part_in_r²SCAN_eV": -0.33, "final-state_part_in_r²SCAN_eV": -1.81}], "in_r²SCAN": {"bader_charge_without_and_with_the_hole_e": [-1.38, -0.83], "species'_gain_of_bader_electrons_with_the_hole": 0.23, "correction_for_the_hole's_images_already_included_eV": 2.7}}, {"line": "S 2p3/2", "atom": "S3", "which_is": "S in ClOS, bonded to O and Cl", "atoms_like_it_with_itself": 1, "bond_lengths_ang": {"O": [1.63], "Cl": [2.05]}, "height_over_the_clean_face's_outermost_heavy_atom_ang": 2.5, "doubt": "Its energy was slow to settle, probably as electrons drifted into a level that the hole pulls down. So every functional's value may include some or all of that transfer, and a measured line may be split, or lie higher. ", "binding_energy_eV": {"r²SCAN": 169.33, "HSE06": 169.51, "PBEsol": 169.24}, "shifts": [{"from": "free SOCl2's S bonded to O and 2 Cl", "eV": {"r²SCAN": -5.06, "HSE06": -5.07, "PBEsol": -4.92}, "initial-state_part_in_r²SCAN_eV": -2.91, "final-state_part_in_r²SCAN_eV": -2.15}], "in_r²SCAN": {"bader_charge_without_and_with_the_hole_e": [0.82, 0.71], "species'_gain_of_bader_electrons_with_the_hole": 0.37, "correction_for_the_hole's_images_already_included_eV": 2.7}}, {"line": "Cl 2p3/2", "atom": "Cl4", "which_is": "Cl in ClOS, bonded to S", "atoms_like_it_with_itself": 1, "bond_lengths_ang": {"S": [2.05]}, "height_over_the_clean_face's_outermost_heavy_atom_ang": 2.9, "doubt": "Its energy was slow to settle, probably as electrons drifted into a level that the hole pulls down. So every functional's value may include some or all of that transfer, and a measured line may be split, or lie higher. ", "binding_energy_eV": {"r²SCAN": 204.45, "HSE06": 204.47, "PBEsol": 204.4}, "shifts": [{"from": "free SOCl2's Cl bonded to S", "eV": {"r²SCAN": -1.97, "HSE06": -1.99, "PBEsol": -2.02}, "initial-state_part_in_r²SCAN_eV": -0.45, "final-state_part_in_r²SCAN_eV": -1.52}], "in_r²SCAN": {"bader_charge_without_and_with_the_hole_e": [-0.28, 0.22], "species'_gain_of_bader_electrons_with_the_hole": 0.21, "correction_for_the_hole's_images_already_included_eV": 2.88}}, {"line": "Si 2p3/2", "atom": "Si5", "which_is": "surface Si bonded to H and 2 Si, and to O of the species", "atoms_like_it_with_itself": 1, "bond_lengths_ang": {"H": [1.49], "Si": [2.33, 2.35], "species O": [1.69]}, "height_over_the_clean_face's_outermost_heavy_atom_ang": 0.0, "binding_energy_eV": {"r²SCAN": 104.96, "HSE06": 105.01, "PBEsol": 104.94}, "shifts": [{"from": "the substrate's own line", "eV": {"r²SCAN": 1.11, "HSE06": 1.1, "PBEsol": 0.95}, "initial-state_part_in_r²SCAN_eV": 0.56, "final-state_part_in_r²SCAN_eV": 0.55}], "in_r²SCAN": {"bader_charge_without_and_with_the_hole_e": [1.34, 0.39], "correction_for_the_hole's_images_already_included_eV": 2.43}}, {"line": "Si 2p3/2", "atom": "Si6", "which_is": "surface Si bonded to H and 2 Si, and to Cl of the species", "atoms_like_it_with_itself": 1, "bond_lengths_ang": {"H": [1.49], "Si": [2.35, 2.35], "species Cl": [2.08]}, "height_over_the_clean_face's_outermost_heavy_atom_ang": 0.0, "binding_energy_eV": {"r²SCAN": 105.02, "HSE06": 105.08, "PBEsol": 105.01}, "shifts": [{"from": "the substrate's own line", "eV": {"r²SCAN": 1.17, "HSE06": 1.17, "PBEsol": 1.02}, "initial-state_part_in_r²SCAN_eV": 0.73, "final-state_part_in_r²SCAN_eV": 0.44}], "in_r²SCAN": {"bader_charge_without_and_with_the_hole_e": [1.18, 0.19], "correction_for_the_hole's_images_already_included_eV": 2.42}}], "agreement_of_the_functionals": {"shifts_whose_sign_they_agree_on": 6, "shifts_whose_sign_they_disagree_on": 0, "their_mean_span": "0.11 eV, or 5% of the shifts' mean size"}, "clean_face's_top_atoms'_binding_energies_in_r²SCAN_eV": ["Si bonded to H and 3 Si, 0.0 Å deep: 104.12", "Si bonded to 4 Si, 1.2 Å deep: 103.87"], "structure": {"about": "In Å, with z along the outward normal. The atoms with lines are numbered, and the rest of the species and the slab's nearest atoms follow.", "cell_ang": [[10.872, 0.0, 0.0], [0.0, 10.872, 0.0], [0.0, 0.0, 22.0]], "atoms": ["Cl1 0.00 0.00 0.00", "O2 2.30 -2.10 -0.49", "S3 1.18 -2.83 0.45", "Cl4 2.06 -4.63 0.88", "Si5 2.74 -2.75 -1.99", "Si6 -0.47 0.43 -1.98", "H 3.77 -3.78 -1.69", "H -1.53 1.47 -1.83", "Si 3.85 -1.12 -3.24", "Si 1.08 -3.89 -3.19", "Si -1.56 -1.26 -3.20", "Si 1.20 1.51 -3.22", "H -0.41 -5.27 -0.60", "Si -0.21 2.92 -4.51", "Si -2.97 0.15 -4.49", "Si 5.26 -2.54 -4.51", "Si 2.48 -5.30 -4.49"]}, "run_times": ["the ground state of a slab in VASP, in PBEsol and then r²SCAN, with its answer to a field (84 atoms): 389 s on 16 vCPUs (Intel Xeon).", "the ground state of a slab in VASP, in PBEsol and then r²SCAN and then HSE06 (84 atoms): 440 s on 16 vCPUs (AMD EPYC).", "a core hole of a slab in VASP, in PBEsol and then r²SCAN, 6 runs (84 atoms): 189 to 687 s each on 16 vCPUs (AMD EPYC, Intel Xeon).", "a core hole of a slab in VASP, in PBEsol and then r²SCAN and then HSE06, 6 runs (84 atoms): 230 to 390 s each on 16 vCPUs (AMD EPYC, Intel Xeon)."]}